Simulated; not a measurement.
{"conductor": "Cu (fcc)", "boundary": "Σ5 (210)[001] symmetric tilt boundary", "disorientation_deg": 36.9, "guest": "Cl", "series": ["The resistance that guests add to the Σ5 (210)[001] symmetric tilt boundary of Cu (fcc)", "The resistance that Cl adds to conductors' grain boundaries"], "method": "Landauer transmission at zero bias between two semi-infinite perfect crystals, from plane-wave PAW DFT in our DFT code, in r²SCAN, PBEsol and LAK (the meta-GGA of Lebeda, Aschebrock and Kümmel), all on one structure. The junction's potential comes from a slab of 61 atoms, with about 15 Å or more of each crystal, k-points that span 38 Å or more, a Gaussian smearing of 0.1 eV and no search for lower electronic states. Each crystal's potential comes from a bulk run of its own. The plane waves fade out smoothly around 450 eV in r²SCAN, 390 eV in PBEsol and 570 eV in LAK. The conductance per area, G, is averaged over the electrons' energies at 300 K, with the atoms at rest, and is summed over 540 inequivalent k-points in r²SCAN, which the program refined. With G₁ and G₂ the perfect crystals' ballistic conductances, the specific resistance is 1/G − (1/G₁ + 1/G₂)/2, a formula that takes the arriving electrons' directions to be randomised. 1 fΩ m² is 10⁻¹⁵ Ω m². Those sizes and methods are of the cell with 7.0 guests per nm². The clean boundary has the same cutoffs, in its own repeat.", "structure_found_by": "The clean boundary is flat, ordered and at 0 K. 1,082 trials on interatomic potentials, ranked by the learned potential PET-MAD, proposed its forms. r²SCAN relaxed the best in a periodic bicrystal, whose boundaries are about 12 Å apart, and this is the lowest that ended soundly, or the simplest that ties with it. It was then set between two perfect crystals at r²SCAN's lattice, which were held at the offset of that bicrystal's grains, and r²SCAN relaxed the 19 Å between them again, in a slab with about 7 Å or more of each. At 1.17 guests per nm², a learned potential proposed the guest's sites, r²SCAN relaxed 8 of them, and the lowest sound one was taken. Each denser cell starts from that site in a smaller repeat, with no new search, so it needn't be the lowest form at its coverage, and whether it would form wasn't calculated. Every cell was relaxed as a bicrystal with guests at one of its two boundaries, whose grains could part and slide, and then between perfect crystals as the clean one was. The guests are an ordered array, and not a random one. The dilute guest had no moment over 0.1 μB, so no cell has spin.", "tests": "On 15 ordered grain boundaries in 11 conductors, 25 Å of each crystal in the slab changed the resistance by at most 0.5%. Relaxing a region about 10 Å thicker around each of those boundaries changed its resistance by at most 2%. As a second code, SIESTA with TBtrans repeated 200 of our smaller ordered boundaries in PBEsol, on the same structures and by the same formula. Of those, 95 had a guest, and 183 were drawn at random. It gave no result on 2 more. Our DFT code's whole resistance differed from SIESTA's by a median 1.3%, and by at most 20%. In seven null tests, in which the guest was the host's own atom in a shaken supercell, the resistance came within 1.5% of the clean boundary's, and our margin for a real change is twice that. Without the refined run, what the guests add in the main method moved by a median 0.2% of the clean boundary's resistance, and by at most 3%, in 51 cells of 19 cases. A null test at copper's coherent twin was then 3.6% off, so without that run the margin is 7% at a boundary that reflects under a tenth.", "lab_check": "We found no usable measurement of what a known amount of an impurity adds to a boundary's resistance. On elemental metals' clean boundaries this method missed its lab check, as in earlier studies, since real polycrystals resisted up to several times as much.", "the_dilute_site": {"about": "In r²SCAN, PBEsol and RPBE, on r²SCAN's structures, scaled to each method's lattice, at a fixed length and at 0 K. A negative energy favours the boundary over the guest's lowest site in the bulk. In 20 tests, twice the area moved such an energy by about 0.04 eV on average (3 to 6% of the mean size), and by 0.2 eV at most. The lab check above isn't of these energies.", "sort": "in place of Cu", "distance_from_the_boundary's_plane_A": 0.94, "segregation_energy_eV": {"r²SCAN": -1.2, "PBEsol": -1.08, "RPBE": -1.03}}, "by_coverage": [{"guests_per_nm2": 1.17, "guests'_spacing_along_their_rows_and_between_those_A": [8.8, 9.8], "doubts": ["Some of these results are doubtful; see the notes after them."], "results": {"r²SCAN": {"specific_resistance_fOhm_m2": 0.317, "conductance_per_fOhm_m2": 0.847, "perfect_crystal's_ballistic_conductance_per_fOhm_m2": 1.16, "percent_of_channels_reflected": 26.8, "program's_estimate_of_the_k_sum's_error_in_the_conductance_percent": 0.6}, "PBEsol": {"specific_resistance_fOhm_m2": 0.312, "conductance_per_fOhm_m2": 0.8516, "perfect_crystal's_ballistic_conductance_per_fOhm_m2": 1.16, "percent_of_channels_reflected": 26.6, "program's_estimate_of_the_k_sum's_error_in_the_conductance_percent": 0.6}, "LAK": {"specific_resistance_fOhm_m2": 0.323, "conductance_per_fOhm_m2": 0.8409, "perfect_crystal's_ballistic_conductance_per_fOhm_m2": 1.15, "percent_of_channels_reflected": 27.2, "program's_estimate_of_the_k_sum's_error_in_the_conductance_percent": 0.7}}, "clean_boundary's_specific_resistance_fOhm_m2": {"r²SCAN": 0.141, "PBEsol": 0.139, "LAK": 0.145}, "added_resistance_fOhm_m2": {"r²SCAN": 0.176, "PBEsol": 0.173, "LAK": 0.178}, "added_as_percent_of_the_clean": {"r²SCAN": 124, "PBEsol": 124, "LAK": 123}, "agreement": "All 3 methods with a value have it raise the resistance, by 123% to 124%.", "in_r²SCAN": {"guest's_neighbours_within_1.25_times_its_shortest_bonds_A": {"Cu": [2.21, 2.37, 2.38, 2.48, 2.55, 2.78, 2.79]}, "widening_over_the_clean_boundary_A": 0.11, "grains'_slide_from_the_start_A": 0.1, "largest_change_in_a_distance_under_3.5_A_from_the_start_A": 0.04, "guest's_Bader_charge_e": -0.62}, "notes_on_the_results": {"doubts": ["In r²SCAN and PBEsol and LAK this cell or the clean one lacks the second, refined self-consistent run, so their difference is less sure."]}}, {"guests_per_nm2": 3.5, "guests'_spacing_along_their_rows_and_between_those_A": [4.4, 6.5], "doubts": ["Some of these results are doubtful; see the notes after them."], "results": {"r²SCAN": {"specific_resistance_fOhm_m2": 0.778, "conductance_per_fOhm_m2": 0.6095, "perfect_crystal's_ballistic_conductance_per_fOhm_m2": 1.16, "percent_of_channels_reflected": 47.4, "program's_estimate_of_the_k_sum's_error_in_the_conductance_percent": 0.5}, "PBEsol": {"specific_resistance_fOhm_m2": 0.735, "conductance_per_fOhm_m2": 0.6263, "perfect_crystal's_ballistic_conductance_per_fOhm_m2": 1.16, "percent_of_channels_reflected": 46.1, "program's_estimate_of_the_k_sum's_error_in_the_conductance_percent": 0.5}, "LAK": {"specific_resistance_fOhm_m2": 0.808, "conductance_per_fOhm_m2": 0.5972, "perfect_crystal's_ballistic_conductance_per_fOhm_m2": 1.15, "percent_of_channels_reflected": 48.3, "program's_estimate_of_the_k_sum's_error_in_the_conductance_percent": 0.4}}, "clean_boundary's_specific_resistance_fOhm_m2": {"r²SCAN": 0.141, "PBEsol": 0.139, "LAK": 0.145}, "added_resistance_fOhm_m2": {"r²SCAN": 0.636, "PBEsol": 0.596, "LAK": 0.663}, "added_as_percent_of_the_clean": {"r²SCAN": 451, "PBEsol": 429, "LAK": 457}, "agreement": "All 3 methods with a value have it raise the resistance, by 429% to 457%.", "in_r²SCAN": {"guest's_neighbours_within_1.25_times_its_shortest_bonds_A": {"Cu": [2.33, 2.42, 2.45, 2.47]}, "widening_over_the_clean_boundary_A": 0.52, "grains'_slide_from_the_start_A": 1.02, "largest_change_in_a_distance_under_3.5_A_from_the_start_A": 1.34, "guest's_Bader_charge_e": -0.6}, "notes_on_the_results": {"doubts": ["From its start at the searched site the grains slid by 1.0 Å, and neighbours' distances changed by up to 1.3 Å. So the boundary has changed its form, and the added resistance includes that.", "In r²SCAN and PBEsol and LAK this cell or the clean one lacks the second, refined self-consistent run, so their difference is less sure."]}}, {"guests_per_nm2": 7.0, "guests'_spacing_along_their_rows_and_between_those_A": [3.6, 4.0], "doubts": ["Some of these results are doubtful; see the notes after them."], "results": {"r²SCAN": {"specific_resistance_fOhm_m2": 5.03, "conductance_per_fOhm_m2": 0.1698, "perfect_crystal's_ballistic_conductance_per_fOhm_m2": 1.16, "percent_of_channels_reflected": 85.3, "program's_estimate_of_the_k_sum's_error_in_the_conductance_percent": 0.8}, "PBEsol": {"specific_resistance_fOhm_m2": 4.0, "conductance_per_fOhm_m2": 0.2056, "perfect_crystal's_ballistic_conductance_per_fOhm_m2": 1.16, "percent_of_channels_reflected": 82.3, "program's_estimate_of_the_k_sum's_error_in_the_conductance_percent": 0.8}, "LAK": {"specific_resistance_fOhm_m2": 5.89, "conductance_per_fOhm_m2": 0.148, "perfect_crystal's_ballistic_conductance_per_fOhm_m2": 1.16, "percent_of_channels_reflected": 87.2, "program's_estimate_of_the_k_sum's_error_in_the_conductance_percent": 0.8}}, "clean_boundary's_specific_resistance_fOhm_m2": {"r²SCAN": 0.141, "PBEsol": 0.139, "LAK": 0.145}, "added_resistance_fOhm_m2": {"r²SCAN": 4.88, "PBEsol": 3.86, "LAK": 5.75}, "added_as_percent_of_the_clean": {"r²SCAN": 3459, "PBEsol": 2778, "LAK": 3962}, "agreement": "All 3 methods with a value have it raise the resistance, by 2778% to 3962%.", "in_r²SCAN": {"guest's_neighbours_within_1.25_times_its_shortest_bonds_A": {"Cu": [2.26, 2.41, 2.41, 2.65]}, "widening_over_the_clean_boundary_A": 1.73, "grains'_slide_from_the_start_A": 0.04, "largest_change_in_a_distance_under_3.5_A_from_the_start_A": 1.83, "guest's_Bader_charge_e": -0.6}, "notes_on_the_results": {"doubts": ["From its start at the searched site the grains slid by 0.0 Å, and neighbours' distances changed by up to 1.8 Å. So the boundary has changed its form, and the added resistance includes that.", "The guests push the grains 1.7 Å further apart, so they may have parted them, and no method here has dispersion.", "In r²SCAN and PBEsol and LAK this cell or the clean one lacks the second, refined self-consistent run, so their difference is less sure."]}}], "the_boundary": {"about": "In r²SCAN, for the clean boundary in the periodic bicrystal. A bond joins atoms within 3.05 Å. An atom is disturbed if its neighbours lie, as a root mean square, over a tenth of the shortest bond from their places in either grain.", "lattice_constants_A": [3.576, 3.576, 3.576], "energy_J_m2": 0.999, "excess_volume_A3_per_A2": 0.35, "repeat's_area_A2": 14.3, "the_boundary's_plane_is": "a mirror", "disturbed_atoms_per_nm2": 35.0, "net_bonds_missing_per_nm2": 21.0, "shortest_distances_A": {"bicrystal": {"Cu–Cu": 2.27}, "bulk": {"Cu–Cu": 2.53}}}, "structure_at_7.0_guests_per_nm2": {"guest's_place_among_the_atoms_between_counted_from_0": 10, "repeat_in_the_plane_A": [[3.5757, 0.0, 0.0], [-1.7878, 3.9977, 0.0]], "lower_crystal": {"fills_the_heights_below_A": 2.907, "vectors_A": [[-3.5757, 0.0, 0.0], [-1.7878, -3.9977, 0.0], [-1.7878, -1.5991, 0.7995]], "atoms_A": [["Cu", 0.893, 3.154, 6.505]]}, "atoms_between_A": [["Cu", 0.893, 1.556, 3.301], ["Cu", 0.893, 3.96, 4.097], ["Cu", -0.895, 2.356, 4.899], ["Cu", 0.893, 0.758, 5.706], ["Cu", 0.893, 3.159, 6.48], ["Cu", 2.681, 1.566, 7.298], ["Cu", -0.895, 3.951, 8.102], ["Cu", 0.893, 2.369, 8.908], ["Cu", 2.681, 0.809, 9.639], ["Cu", -0.894, 3.206, 10.484], ["Cl", 0.893, 3.682, 12.035], ["Cu", 0.893, 3.95, 14.279], ["Cu", 0.893, 1.533, 15.066], ["Cu", -0.895, 3.113, 15.788], ["Cu", 2.681, 0.716, 16.598], ["Cu", 0.893, 2.326, 17.422], ["Cu", -0.895, 3.914, 18.22], ["Cu", 2.681, 1.51, 19.0], ["Cu", 0.893, 3.115, 19.81], ["Cu", 0.893, 0.718, 20.615], ["Cu", -0.895, 2.315, 21.401], ["Cu", 0.893, 3.916, 22.201], ["Cu", 0.893, 1.519, 23.009]], "upper_crystal": {"fills_the_heights_above_A": 23.398, "vectors_A": [[3.5757, 0.0, 0.0], [1.7878, 3.9977, 0.0], [1.7878, 1.5991, 0.7995]], "atoms_A": [["Cu", 0.893, 3.119, 19.8]]}}, "run_times": ["r²SCAN relaxation between two leads, in our DFT code, 2 runs (41 atoms): 29 to 69 s each on 16 vCPUs (AMD EPYC).", "r²SCAN relaxation of a bicrystal and its third vector, in our DFT code, 2 runs (180 atoms): 12 to 16 s each on one H200.", "r²SCAN relaxation between two leads, in our DFT code (246 atoms): 606 s on 32 vCPUs (AMD EPYC).", "r²SCAN transmission in our DFT code (366 atoms): 307 s on one H100.", "PBEsol transmission in our DFT code (366 atoms): 328 s on one H100.", "LAK transmission in our DFT code (366 atoms): 419 s on one H100.", "r²SCAN transmission in our DFT code, 2 runs (61 atoms): 342 to 501 s each on 16 vCPUs (AMD EPYC, Intel Xeon).", "PBEsol transmission in our DFT code, 2 runs (61 atoms): 302 to 455 s each on 16 vCPUs (AMD EPYC, Intel Xeon).", "LAK transmission in our DFT code, 2 runs (61 atoms): 407 to 433 s each on 16 vCPUs (AMD EPYC).", "r²SCAN relaxation of a bicrystal and its third vector, in our DFT code, 4 runs (30 to 60 atoms): 8 to 161 s each on 16 vCPUs (AMD EPYC).", "r²SCAN relaxation between two leads, in our DFT code (82 atoms): 13 s on one H200.", "r²SCAN transmission in our DFT code (122 atoms): 481 s on 32 vCPUs (AMD EPYC).", "PBEsol transmission in our DFT code (122 atoms): 1,690 s on 32 vCPUs (Intel Xeon).", "LAK transmission in our DFT code (122 atoms): 799 s on 32 vCPUs (AMD EPYC)."]}